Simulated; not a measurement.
{"material": "amorphous SiO₂/largely crystalline HfO₂ with an oxide layer of 75% Zr and 25% Ge", "family": "dipole layers between amorphous silica and largely crystalline hafnia", "design": {"dopant": "Zr", "codopant": "Ge", "share": 25}, "added_cations_1e14_per_cm2": {"Ge": 1.81, "Zr": 5.44}, "method": "Learned potentials made this structure. NEP89 quenched the two films, and PET-MAD relaxed them, and then, with every mass set to 25 u, melted the middle of the stack at 5000 K, held it at 3200 K for 4.5 ps, cooled it to 1400 K in 9 ps and then to 100 K, and relaxed it. r²SCAN at 500 eV (PAW, Γ point, dipole correction) then relaxed it for up to 12 steps, towards 0.12 eV/Å. Atoms tagged 0 stayed where the potentials put them, and those tagged 2 moved as one body. The undoped stacks' and crystalline oxides' values were calculated beforehand in the DFT code, with the same PAW files. A threshold shift is the vacuum step of a blank, which is the same stack with a layer of HfO₂, less this stack's.", "check_against_measurements": "This method missed its check: for six elements, differences between mean shifts were 0.32 V off, where 0.25 was allowed and predicting no change gives 0.44. That supports a large change's direction, and not its size. The other quantities are unchecked. No measured shift was compared for Ge. No measured shift was compared for Zr.", "limits": "There is no silicon channel, gate metal or fixed charge, and the layer was put at the interface by hand. The potentials have no explicit long-range electrostatics. PET-MAD's energies favour large dipoles more than r²SCAN's do, so it probably exaggerates differences between layers. The slab's free faces can set its gap. The melt's height is fixed by an assumed volume for each oxide, which the added thickness mostly repeats.", "note": "This is one small glass. Its step scatters from glass to glass by 0.6 to 1.2 V, depending on the layer, so only the mean of many is a prediction. A state's shares are as the DFT code divides it among the atoms, and another division would give other shares.", "zero_of_the_shifts": "The blank only adds HfO₂ to HfO₂, which should shift nothing, yet its vacuum step lies 0.26 ± 0.05 V from that of the stack with no layer, for an unknown cause. So the zero of these shifts is unsure by about that much, and those from the blank were mostly more negative than the measured ones. This layer's mean shift is negative from the blank and positive from the stack with no layer, so the calculation doesn't show which way it moves a threshold.", "threshold_shift_of_all_cells_V": {"mean": -0.097, "standard_error": 0.07, "cells": 127, "mean_from_the_stack_with_no_layer": 0.168}, "r2SCAN": {"vacuum_step_hafnia_less_silica_eV": -1.406, "slab_gap_eV": 4.019, "highest_filled_state_shares": {"O": 0.95, "Si": 0.0, "Hf": 0.04, "Zr": 0.01, "Ge": 0.0}, "lowest_empty_state_shares": {"O": 0.4, "Si": 0.0, "Hf": 0.55, "Zr": 0.04, "Ge": 0.0}, "threshold_shift_V": 0.129, "largest_force_left_eV_per_angstrom": 0.41, "dopants": {"Ge": {"effective_coordination_number": 3.99, "oxygen_bond_angstrom": 1.762, "share_of_its_oxygens_on_Si": 0.0, "share_of_its_oxygens_on_Hf": 0.5}, "Zr": {"effective_coordination_number": 5.19, "oxygen_bond_angstrom": 2.083, "share_of_its_oxygens_on_Si": 0.19, "share_of_its_oxygens_on_Hf": 0.7}}, "Si_O_Si_bridges": 45, "oxygens_on_one_Si": 6, "O_O_bonds": 0}, "structure_from_the_learned_potentials": {"cell_angstrom": [10.5, 10.5, 29.0], "elements": "O O O O O O Si O Si Si Si O O O O O Si Si Si O O O O O O Si Si Si O O O Si O O O O Si O O O O Si O O O O Si Si O O Si Si O O Si O O O O O Si Si Si Si O O O Si O O O Si O O Hf O O Hf Hf Hf O O O Hf O O O O Hf O O O Hf O O Hf O O O O Hf O Hf O O Hf O O O O O O Hf Hf Hf O Hf Hf O O O Hf Hf O Hf O O O Hf O Hf O O O O O O O O Hf Hf O O Hf O O O O Zr O Zr Zr Zr O O O Ge O O Zr O O O O Zr O Ge O", "tags": "010001100100101110101101100111011110100001101111011100001100000110101010222211121121122122122121222111221222211122111111122211121211212121222211111111111111111111111111", "positions_angstrom": [[2.609, 7.785, 8.162], [6.925, 5.172, 11.537], [5.663, 5.964, 8.378], [4.306, 8.141, 6.213], [8.296, 1.01, 6.05], [9.802, 0.871, 10.594], [9.201, 2.344, 10.955], [8.242, 5.737, 7.373], [5.286, 4.387, 8.312], [10.1, 6.474, 13.2], [10.488, 8.053, 6.327], [6.395, 3.799, 7.303], [3.446, 3.036, 11.502], [2.153, 3.563, 5.593], [5.437, 3.827, 9.814], [1.165, 9.738, 9.423], [2.462, 4.31, 11.464], [8.825, 5.439, 5.887], [1.296, 8.173, 9.017], [3.838, 4.085, 7.65], [4.815, 1.137, 10.159], [3.165, 5.789, 11.696], [0.274, 1.742, 5.883], [7.7, 2.736, 10.49], [5.264, 9.02, 12.236], [6.728, 1.001, 6.38], [0.624, 3.317, 6.127], [4.033, 9.593, 13.089], [7.822, 6.796, 9.642], [7.22, 0.197, 12.589], [6.477, 1.127, 8.008], [5.74, 0.227, 9.17], [1.315, 3.854, 12.53], [6.737, 9.882, 10.144], [5.821, 2.674, 12.179], [6.797, 8.0, 7.397], [0.899, 3.369, 9.223], [1.538, 8.068, 5.809], [9.853, 0.628, 8.078], [2.889, 5.972, 6.138], [6.051, 10.086, 5.956], [2.257, 7.167, 11.871], [1.401, 1.816, 9.288], [4.785, 4.361, 5.233], [3.867, 0.673, 12.584], [1.924, 4.388, 9.924], [4.458, 1.814, 11.597], [0.327, 0.595, 9.352], [9.567, 6.902, 5.589], [10.061, 3.444, 10.14], [6.737, 9.428, 11.721], [7.816, 6.544, 11.229], [9.976, 4.324, 5.558], [4.895, 9.647, 8.278], [7.15, 6.618, 8.19], [6.222, 2.207, 5.396], [1.147, 6.57, 12.85], [1.498, 7.467, 10.457], [7.487, 4.775, 5.124], [0.604, 3.731, 7.682], [3.409, 4.463, 6.116], [5.507, 8.925, 6.959], [6.265, 3.812, 5.682], [6.505, 3.684, 11.018], [2.87, 8.52, 12.579], [0.049, 7.833, 7.979], [9.206, 2.426, 12.584], [2.859, 7.511, 6.578], [9.268, 6.211, 11.85], [9.984, 9.557, 5.978], [7.472, 7.982, 11.885], [9.77, 0.587, 6.471], [8.781, 3.632, 21.862], [1.788, 8.883, 21.869], [7.031, 10.296, 22.347], [3.531, 1.237, 23.876], [9.094, 6.255, 18.989], [1.506, 2.709, 19.975], [8.734, 0.769, 19.378], [5.283, 2.384, 23.45], [4.098, 7.718, 19.173], [6.734, 4.6, 15.511], [3.536, 8.928, 23.827], [8.994, 8.011, 19.977], [9.994, 2.258, 19.918], [1.784, 6.161, 22.059], [7.034, 6.487, 23.871], [0.31, 5.737, 16.863], [7.032, 5.046, 22.346], [1.783, 3.633, 21.864], [6.694, 7.587, 19.545], [5.286, 3.63, 21.863], [3.532, 10.296, 22.35], [0.209, 4.678, 20.212], [8.782, 8.881, 21.865], [1.72, 2.028, 16.944], [0.034, 6.487, 23.873], [5.281, 0.909, 22.061], [7.033, 1.238, 23.872], [6.914, 4.942, 20.227], [0.851, 6.059, 18.827], [1.544, 7.983, 17.96], [8.782, 2.384, 23.447], [3.534, 3.679, 23.821], [3.653, 5.118, 20.29], [1.785, 7.632, 23.451], [1.783, 0.911, 22.061], [0.032, 1.239, 23.874], [3.535, 6.485, 23.872], [0.503, 1.448, 15.327], [1.522, 0.898, 18.621], [5.254, 3.872, 18.314], [0.033, 10.298, 22.35], [3.533, 5.046, 22.345], [5.305, 2.503, 19.773], [9.174, 1.16, 17.505], [5.21, 5.873, 19.405], [8.613, 4.772, 15.978], [8.585, 9.016, 18.33], [1.522, 3.539, 18.188], [8.603, 3.944, 17.705], [5.284, 7.633, 23.447], [1.783, 2.384, 23.449], [0.032, 8.929, 23.825], [5.317, 9.42, 19.538], [3.482, 9.996, 20.246], [9.852, 7.781, 14.097], [8.783, 0.908, 22.059], [1.694, 9.438, 19.419], [5.281, 8.881, 21.862], [4.761, 0.248, 16.463], [7.114, 10.169, 20.264], [5.284, 6.158, 22.057], [7.418, 2.313, 19.743], [7.03, 8.93, 23.822], [2.744, 5.78, 17.788], [7.033, 3.68, 23.823], [3.426, 2.249, 20.161], [0.03, 3.68, 23.82], [0.033, 5.048, 22.347], [8.784, 7.633, 23.45], [8.784, 6.16, 22.059], [10.312, 10.054, 20.188], [8.699, 4.02, 19.646], [0.097, 9.53, 16.353], [9.884, 5.17, 14.207], [4.279, 9.721, 14.698], [3.628, 1.973, 16.517], [0.139, 3.202, 13.992], [8.549, 6.871, 16.229], [7.473, 1.637, 13.978], [7.206, 7.645, 17.519], [5.188, 3.67, 16.278], [3.276, 9.696, 17.342], [5.484, 6.441, 17.399], [8.362, 0.179, 14.943], [2.163, 5.268, 16.146], [8.809, 2.943, 14.985], [3.772, 4.748, 15.531], [0.117, 7.645, 15.93], [0.467, 7.618, 20.062], [5.954, 1.785, 15.385], [1.391, 3.756, 15.572], [5.792, 9.085, 17.283], [3.586, 7.69, 17.202], [5.317, 0.816, 18.537], [9.669, 0.447, 16.024], [2.148, 6.995, 15.546]]}, "structure_after_r2SCAN": {"cell_angstrom": [10.5, 10.5, 29.0], "elements": "O O O O O O Si O Si Si Si O O O O O Si Si Si O O O O O O Si Si Si O O O Si O O O O Si O O O O Si O O O O Si Si O O Si Si O O Si O O O O O Si Si Si Si O O O Si O O O Si O O Hf O O Hf Hf Hf O O O Hf O O O O Hf O O O Hf O O Hf O O O O Hf O Hf O O Hf O O O O O O Hf Hf Hf O Hf Hf O O O Hf Hf O Hf O O O Hf O Hf O O O O O O O O Hf Hf O O Hf O O O O Zr O Zr Zr Zr O O O Ge O O Zr O O O O Zr O Ge O", "tags": "010001100100101110101101100111011110100001101111011100001100000110101010222211121121122122122121222111221222211122111111122211121211212121222211111111111111111111111111", "positions_angstrom": [[2.609, 7.785, 8.162], [6.874, 5.1, 11.513], [5.663, 5.964, 8.378], [4.306, 8.141, 6.213], [8.296, 1.01, 6.05], [9.744, 0.81, 10.578], [9.092, 2.27, 10.89], [8.242, 5.737, 7.373], [5.286, 4.387, 8.312], [9.975, 6.45, 13.237], [10.488, 8.053, 6.327], [6.395, 3.799, 7.303], [3.353, 2.989, 11.471], [2.153, 3.563, 5.593], [5.366, 3.799, 9.798], [1.15, 9.705, 9.452], [2.344, 4.244, 11.494], [8.825, 5.439, 5.887], [1.286, 8.146, 9.017], [3.838, 4.085, 7.65], [4.816, 1.102, 10.143], [3.052, 5.712, 11.748], [0.274, 1.742, 5.883], [7.585, 2.646, 10.422], [5.042, 8.993, 11.84], [6.728, 1.001, 6.38], [0.624, 3.317, 6.127], [3.935, 9.516, 12.884], [7.804, 6.77, 9.647], [6.937, 0.136, 12.511], [6.477, 1.127, 8.008], [5.754, 0.216, 9.152], [1.185, 3.759, 12.536], [6.8, 9.852, 10.047], [5.722, 2.643, 12.157], [6.797, 8.0, 7.397], [0.829, 3.334, 9.224], [1.538, 8.068, 5.809], [9.853, 0.628, 8.078], [2.889, 5.972, 6.138], [6.051, 10.086, 5.956], [2.131, 7.082, 11.853], [1.364, 1.793, 9.315], [4.785, 4.361, 5.233], [3.717, 0.622, 12.492], [1.81, 4.364, 9.958], [4.367, 1.77, 11.555], [0.307, 0.558, 9.366], [9.567, 6.902, 5.589], [9.943, 3.374, 10.07], [6.595, 9.363, 11.597], [7.722, 6.503, 11.23], [9.976, 4.324, 5.558], [4.895, 9.647, 8.278], [7.15, 6.618, 8.19], [6.222, 2.207, 5.396], [1.007, 6.526, 12.835], [1.413, 7.364, 10.417], [7.487, 4.775, 5.124], [0.604, 3.731, 7.682], [3.409, 4.463, 6.116], [5.507, 8.925, 6.959], [6.265, 3.812, 5.682], [6.432, 3.626, 10.99], [2.735, 8.451, 12.507], [0.049, 7.833, 7.979], [9.044, 2.359, 12.51], [2.859, 7.511, 6.578], [9.161, 6.211, 11.871], [9.984, 9.557, 5.978], [7.287, 7.916, 11.884], [9.77, 0.587, 6.471], [8.06, 3.611, 21.636], [1.067, 8.862, 21.643], [6.311, 10.276, 22.122], [2.811, 1.216, 23.65], [8.017, 6.161, 18.762], [0.879, 2.552, 19.821], [8.092, 0.74, 19.236], [4.562, 2.363, 23.224], [3.53, 7.71, 18.851], [6.412, 4.548, 15.29], [2.816, 8.907, 23.602], [8.358, 7.824, 19.816], [9.353, 2.236, 19.721], [1.064, 6.14, 21.834], [6.313, 6.467, 23.646], [-0.046, 5.682, 17.001], [6.312, 5.026, 22.12], [1.063, 3.612, 21.639], [5.957, 7.55, 19.403], [4.565, 3.609, 21.638], [2.812, 10.275, 22.125], [-0.471, 4.718, 19.959], [8.062, 8.86, 21.64], [1.485, 1.911, 16.86], [-0.686, 6.466, 23.648], [4.561, 0.889, 21.836], [6.313, 1.217, 23.646], [6.105, 4.834, 20.009], [0.87, 5.852, 18.821], [1.237, 7.91, 17.84], [8.061, 2.364, 23.221], [2.814, 3.658, 23.596], [2.69, 5.314, 19.983], [1.065, 7.611, 23.226], [1.063, 0.89, 21.835], [-0.688, 1.218, 23.648], [2.814, 6.465, 23.646], [0.165, 1.372, 15.371], [0.989, 0.801, 18.484], [4.598, 3.802, 18.093], [-0.688, 10.277, 22.124], [2.813, 5.026, 22.12], [4.707, 2.441, 19.553], [8.461, 1.004, 17.353], [4.479, 5.821, 19.069], [8.256, 4.697, 15.856], [8.009, 8.858, 18.203], [1.165, 3.441, 18.113], [8.032, 3.758, 17.506], [4.563, 7.612, 23.222], [1.063, 2.363, 23.224], [-0.688, 8.908, 23.599], [4.711, 9.34, 19.362], [2.8, 9.893, 20.03], [9.687, 7.728, 14.15], [8.062, 0.887, 21.834], [0.997, 9.323, 19.32], [4.561, 8.86, 21.637], [4.473, 0.203, 16.212], [6.456, 10.147, 20.071], [4.563, 6.138, 21.831], [6.774, 2.274, 19.554], [6.31, 8.909, 23.596], [2.562, 5.678, 17.518], [6.313, 3.66, 23.598], [2.834, 2.196, 20.053], [-0.69, 3.659, 23.595], [-0.688, 5.027, 22.121], [8.063, 7.612, 23.225], [8.063, 6.139, 21.834], [9.672, 10.021, 20.024], [8.025, 4.051, 19.417], [-0.35, 9.44, 16.508], [9.714, 5.114, 14.192], [4.322, 9.568, 14.449], [3.353, 1.97, 16.267], [-0.098, 3.132, 13.944], [8.133, 6.783, 16.095], [7.235, 1.593, 13.872], [6.716, 7.458, 17.393], [4.836, 3.645, 16.041], [2.754, 9.787, 16.652], [5.022, 6.331, 17.138], [8.165, 0.112, 14.738], [1.95, 5.201, 15.913], [8.545, 2.914, 14.858], [3.473, 4.691, 15.151], [-0.323, 7.539, 16.062], [-0.182, 7.448, 19.728], [5.682, 1.74, 15.216], [1.103, 3.686, 15.543], [5.248, 8.985, 17.142], [3.143, 7.811, 16.874], [4.708, 0.738, 18.362], [9.303, 0.354, 16.002], [1.742, 6.918, 15.425]]}, "run_times": ["melt and quench of 2 cells with the learned potential PET-MAD, 64 runs (168 atoms): 2,061 to 4,903 s each on 4 vCPUs (AMD EPYC, Intel Xeon).", "r²SCAN relaxation, 128 runs (168 atoms): 101 to 600 s each on 16 vCPUs (AMD EPYC, Intel Xeon).", "HSE06 single point, 4 runs (168 atoms): 434 to 776 s each on 16 vCPUs (AMD EPYC, Intel Xeon)."]}